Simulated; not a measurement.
{"formula": "Rb2CuCl4", "space_group": "Cmce", "property": "phonon spectrum", "method": {"name": "harmonic phonons by finite displacements in r²SCAN+rVV10", "program": "The DFT code for the forces and phonopy 4.13 for the interpolation, with our own scripts for the force constants and sums", "known_error": "In our tests of r²SCAN on magnetic insulators, mostly with a U, the highest optical frequency at Γ, without any longitudinal shift, was typically 1% from the measured one and at worst 35% (17 crystals), and the entropy, which lacks the spins' part, up to 22% too low (4)."}, "notes": ["The force constants are from frozen waves at 6 distinct wavevectors, on a superlattice that is at least 14 Å across.", "The LO–TO splitting is from Born charges and ε∞ found by perturbation theory with PBEsol+U, on the crystal as relaxed in PBEsol+U, with a U of 7 eV on Cu, so the longitudinal modes and the highest frequency are less sure than the rest.", "The optical frequencies at Γ are without the shift of the longitudinal modes.", "The sums over the modes are given whether or not the crystal survives to each temperature, and leave out anharmonicity, thermal expansion and the spins' part.", "An instability between the calculated wavevectors could be missed, as could a weak one to a uniform strain.", "The Debye temperature is that of a Debye spectrum with the same mean frequency, and can lie far from the usual one, which rests on the sound waves.", "The dispersion's lines are in the reciprocal axes of the conventional cell, and run from Γ up to the wave that doubles the primitive cell. A point with * is interpolated, which is least sure for the lowest branches, and can make a real mode imaginary. At ζ = 0 the longitudinal modes have their shift for that direction.", "Wavevectors q are in the reciprocal axes of the conventional cell.", "The remaining notes are on the crystal's structure and ground state.", "Without a U, the gap in r²SCAN+rVV10 of a compound with moments on an open d shell can be several times too narrow.", "r²SCAN+rVV10 can choose the wrong magnetic order, or give one to a crystal that really has none."], "caution": "The crystal's structure or ground state is in some doubt; see the notes after the results.", "structure": {"cell": {"a": 15.575, "b": 7.033, "c": 7.034}, "sites": [["Rb", "8d", 0.3603, 0, 0], ["Cu", "4a", 0, 0, 0], ["Cl", "8d", 0.1518, 0, 0], ["Cl", "8f", 0, 0.2285, 0.2285]], "relaxed_in": "r²SCAN+rVV10", "starting_structure": "a measured one from the Crystallography Open Database"}, "values": {"has_imaginary_modes": false, "highest_frequency_cm-1": 311, "optical_frequencies_at_gamma_cm-1": [49, 52, 60, 60, 62, 69, 71, 72, 75, 75, 78, 82, 94, 96, 99, 99, 104, 104, 105, 106, 113, 114, 144, 145, 164, 166, 171, 172, 172, 176, 178, 179, 179, 228, 232, 232, 285, 302, 302], "highest_longitudinal_frequency_at_gamma_cm-1": 311, "frequencies_at_zone_boundary_cm-1": {"q = (1, 0, 0)": [17, 17, 49, 52, 58, 58, 62, 68, 69, 73, 73, 75, 75, 78, 82, 90, 90, 94, 96, 99, 103, 103, 105, 114, 114, 144, 145, 164, 166, 171, 172, 172, 179, 179, 182, 184, 232, 234, 255, 285, 302, 302], "q = (0, 0, 1/2)": [32, 32, 45, 45, 62, 62, 66, 66, 67, 67, 76, 76, 83, 83, 84, 84, 91, 91, 95, 95, 111, 111, 114, 114, 130, 130, 158, 158, 169, 169, 172, 172, 180, 180, 183, 183, 232, 232, 256, 256, 307, 307], "q = (1/2, 1/2, 0)": [40, 40, 47, 47, 60, 60, 62, 62, 73, 73, 76, 76, 80, 80, 84, 84, 90, 90, 94, 94, 108, 108, 115, 115, 128, 128, 156, 156, 167, 167, 172, 172, 180, 180, 183, 183, 237, 237, 255, 255, 307, 307], "q = (1, 0, 1/2)": [47, 47, 51, 51, 58, 58, 58, 58, 74, 74, 75, 75, 84, 84, 85, 85, 88, 88, 88, 88, 108, 108, 112, 112, 127, 127, 155, 155, 167, 167, 172, 172, 182, 182, 183, 183, 242, 242, 254, 254, 307, 307], "q = (1/2, 1/2, 1/2)": [50, 50, 56, 56, 57, 57, 62, 62, 62, 62, 72, 72, 82, 82, 89, 89, 91, 91, 103, 103, 104, 104, 118, 118, 142, 142, 155, 155, 168, 168, 169, 169, 171, 171, 182, 182, 236, 236, 259, 259, 302, 302]}, "dispersion_cm-1": {"(ζ, 0, 0)": {"ζ = 0": [0, 0, 0, 49, 52, 60, 60, 62, 69, 71, 71, 75, 75, 78, 82, 94, 96, 99, 99, 104, 104, 105, 113, 114, 119, 144, 145, 164, 166, 171, 171, 172, 176, 179, 179, 180, 228, 232, 259, 285, 302, 302], "ζ = 1/2*": [12, 12, 41, 50, 50, 59, 59, 65, 65, 72, 72, 72, 79, 79, 82, 93, 95, 95, 99, 104, 104, 104, 110, 114, 114, 145, 145, 164, 166, 171, 171, 172, 179, 179, 179, 182, 231, 232, 257, 285, 302, 302], "ζ = 1": [17, 17, 49, 52, 58, 58, 62, 68, 69, 73, 73, 75, 75, 78, 82, 90, 90, 94, 96, 99, 103, 103, 105, 114, 114, 144, 145, 164, 166, 171, 172, 172, 179, 179, 182, 184, 232, 234, 255, 285, 302, 302]}, "(0, ζ, 0)": {"ζ = 0": [0, 0, 0, 49, 52, 60, 60, 62, 69, 71, 75, 75, 78, 80, 82, 94, 99, 99, 100, 104, 104, 105, 106, 113, 119, 144, 159, 164, 166, 171, 172, 176, 178, 178, 179, 179, 228, 232, 232, 285, 302, 311], "ζ = 1/2*": [32, 45, 47, 51, 58, 58, 62, 66, 67, 74, 76, 77, 80, 83, 84, 85, 88, 90, 91, 96, 108, 111, 111, 115, 126, 130, 155, 158, 167, 169, 172, 172, 179, 182, 182, 183, 232, 242, 254, 256, 307, 308], "ζ = 1": [17, 17, 49, 52, 58, 58, 62, 68, 69, 73, 73, 75, 75, 78, 82, 90, 90, 94, 96, 99, 103, 103, 105, 114, 114, 144, 145, 164, 166, 171, 172, 172, 179, 179, 182, 184, 232, 234, 255, 285, 302, 302]}, "(0, 0, ζ)": {"ζ = 0": [0, 0, 0, 49, 52, 60, 60, 62, 69, 71, 75, 75, 78, 80, 82, 96, 99, 99, 99, 104, 104, 105, 106, 114, 119, 145, 158, 164, 166, 171, 172, 176, 178, 178, 179, 179, 228, 232, 232, 285, 302, 311], "ζ = 1/4*": [15, 25, 38, 45, 56, 57, 62, 63, 70, 70, 75, 78, 80, 81, 84, 91, 93, 94, 97, 102, 108, 108, 111, 114, 122, 140, 156, 163, 168, 170, 171, 176, 176, 179, 180, 185, 232, 232, 235, 277, 304, 310], "ζ = 1/2": [32, 32, 45, 45, 62, 62, 66, 66, 67, 67, 76, 76, 83, 83, 84, 84, 91, 91, 95, 95, 111, 111, 114, 114, 130, 130, 158, 158, 169, 169, 172, 172, 180, 180, 183, 183, 232, 232, 256, 256, 307, 307]}}, "density_of_states": {"bin_width_cm-1": 20, "percent_of_modes": [0, 3, 11, 17, 16, 11, 3, 5, 15, 5, 0, 4, 3, 2, 0, 5]}, "mean_frequency_cm-1": 129, "mean_frequency_by_element_cm-1": {"Rb": 72, "Cu": 151, "Cl": 152}, "debye_temperature_of_the_mean_frequency_K": 248, "widest_gap_cm-1": 37, "branch_groups": [{"branches": 36, "range_cm-1": [0, 191], "kinetic_energy_percent": {"Cl": 54, "Rb": 33, "Cu": 12}}, {"branches": 4, "range_cm-1": [228, 285], "kinetic_energy_percent": {"Cl": 79, "Cu": 20}}, {"branches": 2, "range_cm-1": [302, 311], "kinetic_energy_percent": {"Cl": 61, "Cu": 38}}], "zero_point_energy_meV_per_atom": 24.0, "vibrational_free_energy_meV_per_atom": {"50 K": 23, "100 K": 17, "200 K": -9, "298 K": -47, "600 K": -205, "1000 K": -475}, "vibrational_entropy_J_per_K_mol_atoms": {"50 K": 6.8, "100 K": 17.2, "200 K": 31.8, "298 K": 41.1, "600 K": 58.2, "1000 K": 70.9}, "isochoric_heat_capacity_J_per_K_mol_atoms": {"50 K": 11.2, "100 K": 18.5, "200 K": 22.9, "298 K": 23.9, "600 K": 24.7, "1000 K": 24.9}, "isochoric_specific_heat_at_298_K_J_per_g_K": 0.445, "mean_on_site_force_constant_N_per_m": {"Rb": 30, "Cu": 111, "Cl": 58}, "rms_displacement_along_one_axis_at_298_K_Å": {"Rb": 0.158, "Cu": 0.129, "Cl": 0.152}, "rms_displacement_along_one_axis_at_0_K_Å": {"Rb": 0.056, "Cu": 0.05, "Cl": 0.064}, "rms_displacement_by_axis_at_298_K_Å": {"Rb": {"a": 0.138, "b": 0.168, "c": 0.168}, "Cu": {"a": 0.125, "b": 0.132, "c": 0.132}, "Cl": {"a": 0.146, "b": 0.155, "c": 0.155}}}, "ground_state": {"method": "r²SCAN+rVV10", "program": "dft", "energy_above_hull_meV_per_atom": 0, "magnetic_order": "ferromagnetic", "kind_of_order_is_decided_in_this_method": false}, "notes_on_the_results": {"notes": ["The zone's boundary is listed only where a wave doubles the cell. The softest mode there has 44% of its kinetic energy on Rb, 39% on Cl and 17% on Cu.", "The forces are those of its calculated ferromagnetic order at 0 K.", "The remaining notes are on the crystal's structure and ground state.", "The magnetic order is undecided, since the lowest states are too close to rank with confidence."]}, "run_times": {"this_property": ["r²SCAN+rVV10 single point, 60 runs (spin-polarised): from 41 s (14 atoms, 192 k-points) to 2.5 min (28 atoms, 96 k-points) on 16 vCPUs, summing to 90 min.", "PBEsol+U single point, 5 runs (14 atoms, spin-polarised): from 8 s (3×3×3 k-mesh, light settings) to 30 s (120 k-points) on 4 vCPUs (AMD EPYC), summing to 83 s.", "PBEsol+U single point (14 atoms, 192 k-points, spin-polarised): 16 s on 16 vCPUs (AMD EPYC).", "PBEsol+U search for the lowest filling of the orbitals, 2 runs (14 atoms, 6 k-points, spin-polarised, light settings): 9 to 40 s each on 4 vCPUs (AMD EPYC).", "PBEsol+U relaxation (14 atoms, 48 k-points, spin-polarised, 5 steps): 8 s on 16 vCPUs (AMD EPYC).", "PBEsol+U single point with band energies, 3 runs (14 atoms, 120 k-points, spin-polarised): from 15 s (bands at 37 k-points) to 17 s (bands at 63 k-points) on 16 vCPUs (AMD EPYC), summing to 48 s.", "PBEsol+U DFPT permittivity and Born charges with their ground state (14 atoms, 72 k-points, further k-points of its own for the field's response, spin-polarised): 46 s on 16 vCPUs (AMD EPYC).", "phonopy, phonon spectrum and thermal properties from given force constants (14 atoms): 2 s on 4 vCPUs (AMD EPYC).", "phonopy, phonon density of states from given force constants (14 atoms): 2 s on 4 vCPUs (AMD EPYC).", "phonopy, phonon dispersion from given force constants (14 atoms): 1 s on 4 vCPUs (AMD EPYC).", "Together these used 25 vCPU-hours."]}}